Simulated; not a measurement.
{"material": "amorphous Ge₂₇As₂₃Se₄₄S₆", "nominal_atomic_percent": {"As": 23.0, "Ge": 27.0, "S": 6.0, "Se": 44.0}, "how_its_cells_were_made": "A learned potential (a NEP) cooled 6 melts of about 100 atoms (starting temperature 1200 K) at 0.7 K/ps, under 0.3 GPa, and another, PET-MAD, annealed them. VASP, in r²SCAN+rVV10 without spin, then relaxed each glass's atoms and volume at 0 K. The melts were cooled under a load, which was chosen to bring six trial glasses near their measured densities. So fast a quench leaves more disorder than a real glass has, and the composition may really crystallise or unmix.", "cell": "Number 5 of 6. One cell's values scatter about the glass's.", "atoms_in_the_cell": {"As": 22, "Ge": 26, "S": 6, "Se": 43}, "structure": {"method": "A learned potential's quench, last relaxed in r²SCAN+rVV10 by our DFT code.", "cubic_cell_side_angstrom": 14.054, "positions_angstrom": {"As": [[10.07, 6.77, 7.35], [2.22, 2.37, 7.33], [11.08, 8.6, 3.37], [12.92, 1.52, 8.36], [12.26, 11.62, 2.27], [10.0, 13.37, 7.9], [10.28, 4.2, 12.63], [6.97, 0.42, 11.59], [12.54, 7.15, 1.99], [13.45, 3.88, 7.84], [6.26, 10.91, 0.48], [11.16, 10.39, 6.48], [9.99, 6.45, 13.56], [12.1, 7.74, 13.73], [10.54, 1.46, 9.08], [7.82, 5.96, 5.42], [8.82, 9.86, 6.08], [0.6, 5.78, 3.98], [12.71, 9.99, 4.58], [9.38, 2.95, 7.49], [12.8, 0.6, 6.0], [7.06, 7.74, 11.3]], "Ge": [[1.69, 2.6, 4.94], [0.29, 7.94, 5.37], [12.6, 3.84, 13.27], [11.18, 4.59, 7.32], [4.37, 1.32, 6.95], [4.75, 0.45, 12.73], [13.12, 4.45, 10.18], [4.64, 7.01, 11.1], [8.36, 0.15, 13.6], [13.64, 12.13, 12.33], [5.35, 12.79, 3.77], [11.95, 0.66, 0.57], [11.82, 8.43, 7.84], [8.77, 8.12, 4.43], [3.28, 9.74, 4.13], [4.71, 4.08, 9.21], [7.68, 6.03, 1.91], [11.52, 11.04, 10.45], [6.01, 7.29, 8.18], [7.7, 0.67, 5.55], [13.77, 5.99, 13.22], [2.31, 13.25, 4.9], [6.57, 3.07, 13.92], [5.74, 9.57, 12.42], [3.2, 11.84, 12.07], [1.61, 7.09, 2.19]], "S": [[11.72, 11.07, 12.7], [0.15, 8.74, 1.84], [2.53, 0.99, 3.62], [11.59, 8.85, 10.07], [2.3, 8.97, 5.94], [7.46, 8.65, 9.25]], "Se": [[12.7, 2.81, 1.31], [4.37, 12.5, 0.14], [6.38, 5.45, 14.05], [1.82, 5.7, 0.27], [1.36, 10.49, 12.56], [6.81, 5.15, 8.86], [2.78, 0.02, 11.43], [7.23, 2.77, 11.65], [3.72, 8.14, 2.42], [13.61, 2.57, 11.54], [5.49, 10.46, 4.51], [5.2, 1.75, 9.17], [4.99, 11.11, 10.74], [13.99, 7.45, 7.7], [0.33, 6.3, 10.94], [4.32, 13.0, 6.33], [4.02, 4.75, 11.4], [6.77, 4.76, 3.62], [11.16, 13.72, 2.56], [10.32, 10.24, 1.85], [13.38, 2.52, 4.66], [7.81, 12.99, 4.0], [2.69, 4.54, 4.07], [4.3, 2.31, 0.02], [3.83, 7.74, 8.99], [9.69, 1.96, 5.31], [7.63, 13.79, 7.75], [7.52, 8.34, 2.31], [0.8, 13.52, 6.7], [11.14, 5.85, 5.31], [5.85, 7.31, 5.86], [9.43, 11.99, 9.8], [9.93, 5.34, 1.67], [7.79, 1.62, 1.35], [5.88, 2.22, 5.35], [13.36, 12.48, 9.97], [10.51, 0.61, 12.7], [1.99, 11.58, 3.25], [8.31, 11.8, 13.68], [3.17, 4.6, 7.51], [3.88, 8.18, 13.02], [10.75, 4.93, 10.39], [0.0, 13.9, 13.84]]}}, "density": {"method": "The volume that VASP's r²SCAN+rVV10 gave after the learned potential's quench.", "known_error": "It was about 4% under the measured density in 32 chalcogenide glasses and films.", "g_per_cm3": 4.26}, "thermal_conductivity": {"method": "Calculated by the harmonic theory of Allen and Feldman, in r²SCAN+rVV10 without spin, by our plane-wave PAW DFT code. That relaxed the cell's atoms again at its volume, to 0.003 eV/Å, and found its force constants by perturbation theory, at 300 eV and Γ. They were interpolated to 4×4×4 wavevectors. The long-ranged forces of the Born charges are left out in this cell, where the filled and empty levels at that k-point, which may be a defect's, lie within 0.5 eV, and the levels there are smeared by 0.05 eV. A mode's diffusivity sums its couplings to the others by the heat flux, and we gave that sum's delta function a Gaussian's standard deviation of 0.47 meV, which is four spacings of the lower half of the modes. The modes have Bose–Einstein statistics, and the structure is frozen at every temperature. Anharmonicity, the long free paths of sound waves, any electrons' heat and a film's interfaces are left out.", "known_error": "It usually reads low, and it failed its check on changes. For about 35 chalcogenide glasses and films at room temperature, it gave a median of about 0.75 of the measured value, and 0.6 to 1.15 for eight in ten. Most bulk selenides read about 0.7, as did Ge₂Sb₂Te₅, the best-measured film, while one laboratory's films and two Te-rich glasses mostly read high. It followed the changes among bulk Ge–Ga–Se glasses, but among like tellurides it did worse than assuming none. Other temperatures are unchecked, and many such glasses soften or crystallise below 600 K.", "at_300_k_w_per_m_k": 0.15, "along_x_y_and_z_at_300_k_w_per_m_k": [0.14, 0.184, 0.128], "by_temperature_w_per_m_k": {"100 K": 0.134, "150 K": 0.143, "200 K": 0.147, "250 K": 0.149, "300 K": 0.15, "400 K": 0.152, "500 K": 0.152, "600 K": 0.153}}, "run_times": ["r²SCAN+rVV10 relaxation, perturbation theory and Allen–Feldman sums in our DFT code (97 atoms): 800 s on 16 vCPUs (AMD EPYC)."]}